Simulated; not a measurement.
{"formula": "KNaGeO3", "space_group": "Pna2_1", "property": "Seebeck coefficient against doping and temperature", "of": {"carriers": "holes"}, "method": {"name": "Boltzmann equation at a constant relaxation time, on r²SCAN's bands with spin–orbit coupling", "program": "The DFT code and BoltzTraP2 26.3.1", "known_error": "In our only tests with gaps over 1 eV in r²SCAN, on three oxides and TiCoSb, whose gaps reach 2.2 eV, it fell short of all 14 measured coefficients, typically by a third. Our checks add no k-points between the lines that a note describes, so a value can occasionally be off by several times what they show, above all where many bands cross near an edge, as in a supercell."}, "notes": ["Each mass is that of one parabolic band with as many holes and the same conductivity or Seebeck coefficient.", "The values without an axis are for grains of all orientations side by side.", "While one sign of carrier conducts, the coefficient depends on how the relaxation time changes with energy, and not on its length. The second set of values has scattering in proportion to the density of states, which in doped crystals missed measurements by more, nearly always falling short, and sometimes had the wrong sign.", "Doping only moves the Fermi level in the static crystal's bands, which is crude at 10²¹ per cm³. Phonon drag and polarons are left out, and whether the crystal can be so doped or so heated isn't calculated.", "The remaining notes are on the crystal's structure and ground state.", "The gap in r²SCAN is typically 20 to 30% too narrow, by our tests."], "caution": "Some of these results are doubtful; see the notes after them.", "structure": {"cell": {"a": 6.89, "b": 10.643, "c": 4.765}, "sites": [["K", "4a", 0.1153, 0.2351, 0], ["Na", "4a", 0.1221, 0.9175, 0.0165], ["Ge", "4a", 0.1296, 0.5501, 0.9772], ["O", "4a", 0.0839, 0.531, 0.6031], ["O", "4a", 0.1341, 0.7078, 0.0444], ["O", "4a", 0.1633, 0.9614, 0.5352]], "relaxed_in": "r²SCAN", "starting_structure": "a calculated one from the Materials Project"}, "values": {"net_doping_per_cm3": [1e+18, 1e+19, 1e+20, 1e+21], "seebeck_coefficient_microvolt_per_K": {"300 K": [775, 576, 378, 180], "600 K": [817, 619, 420, 220], "900 K": [840, 642, 443, 243]}, "seebeck_coefficient_with_scattering_by_density_of_states_microvolt_per_K": {"300 K": [752, 554, 357, 168], "600 K": [813, 615, 416, 218], "900 K": [838, 640, 441, 242]}, "seebeck_coefficient_by_axis_microvolt_per_K": {"a": {"300 K": [777, 578, 380, 184], "600 K": [815, 617, 418, 217], "900 K": [831, 633, 434, 233]}, "b": {"300 K": [775, 576, 377, 168], "600 K": [807, 608, 410, 208], "900 K": [841, 643, 444, 246]}, "c": {"300 K": [750, 551, 354, 174], "600 K": [881, 683, 486, 296], "900 K": [921, 722, 524, 326]}}, "conductivity_over_relaxation_time_1e18_per_ohm_m_s": {"300 K": [0.0044, 0.044, 0.44, 4.2], "600 K": [0.0032, 0.032, 0.32, 3.1], "900 K": [0.0025, 0.025, 0.25, 2.3]}, "conductivity_over_relaxation_time_by_axis_1e18_per_ohm_m_s": {"a": {"300 K": [0.01, 0.1, 1.0, 9.4], "600 K": [0.0074, 0.074, 0.74, 7.0], "900 K": [0.0055, 0.055, 0.55, 5.2]}, "b": {"300 K": [0.0026, 0.026, 0.26, 2.5], "600 K": [0.0018, 0.018, 0.17, 1.6], "900 K": [0.0013, 0.013, 0.13, 1.2]}, "c": {"300 K": [0.00065, 0.0065, 0.064, 0.52], "600 K": [0.00056, 0.0056, 0.056, 0.55], "900 K": [0.00061, 0.0061, 0.061, 0.62]}}, "fermi_level_below_the_valence_band_top_eV": {"300 K": [-0.18, -0.12, -0.06, 0.01], "600 K": [-0.4, -0.29, -0.17, -0.04], "900 K": [-0.64, -0.47, -0.29, -0.1]}, "conductivity_mass_in_electron_masses": {"300 K": [6.3, 6.4, 6.4, 6.8], "600 K": [8.7, 8.7, 8.7, 9.2], "900 K": [11, 11, 11, 12]}, "seebeck_mass_in_electron_masses": {"300 K": [8.8, 8.8, 8.8, 8.1], "600 K": [6.1, 6.1, 6.1, 5.7], "900 K": [4.9, 4.9, 4.9, 4.6]}, "highest_power_factor_over_relaxation_time_1e10_W_per_m_K2_s": {"300 K": 13, "600 K": 15, "900 K": 14}, "doping_at_that_power_factor_per_cm3": {"300 K": 1e+21, "600 K": 1e+21, "900 K": 1e+21}, "seebeck_coefficient_at_that_power_factor_microvolt_per_K": {"300 K": 184, "600 K": 220, "900 K": 243}, "gap_of_these_bands_eV": 3.93}, "ground_state": {"method": "r²SCAN", "program": "dft", "energy_above_hull_meV_per_atom": 0, "magnetic_order": "none"}, "notes_on_the_results": {"notes": ["The holes are so heavy that they may hop rather than move in bands, which the calculation assumes.", "The bands have a gap of 3.93 eV, against a gap of 3.93 eV without spin–orbit coupling.", "Within 0.3 eV of their top, the valence bands have maxima at Γ (one valley), at the zone-boundary point k = (0, 0.5, 0) (one valley, 0.01 eV lower) and at the zone-boundary point k = (0.5, 0, 0.5) (one valley, shared by 2 bands, 0.16 eV lower). Here k is in the reciprocal axes of the conventional cell. Valleys with a barrier of under 15 meV between them count as one. Where two bands cross, the interpolation can make the crossing look like a valley.", "The sums count the calculated bands' states within 1.2 eV of the band edges, with BoltzTraP2's limit on the Fermi function's argument (fd._FD_XMAX) set to 60. For the second set, our script finds the mean squared velocity at each energy in bins of 0.005 meV, on up to eight randomly shifted k-meshes.", "BoltzTraP2 interpolated the bands from 254 k-points that symmetry leaves distinct, and misses further points near the edges by about 1 meV. The crystal's lattice planes lie up to 10.6 Å apart, so each k-point near a band edge was put on a line of 12 across the zone, at right angles to those planes. As a check, the sums were repeated with lines of half as many, and with a Fourier series that is smoother from one line to the next, each time with other random shifts. That changes the given tables of Seebeck coefficients and conductivities by 2% or less, with a coefficient's size taken as at least 86 μV/K and at most 500.", "The highest power factor is sought among the dopings of 10¹⁷ to 10²¹ per cm³ that give the coefficient the carriers' own sign, and leave the Fermi level within 0.5 eV of the gap. At 600 and 900 K it is still rising at one of those limits."]}, "run_times": {"this_property": ["r²SCAN+SOC single point with band energies, 3 runs (24 atoms, 36 k-points): from 52 s (bands at 25 k-points) to 1.7 min (bands at 69 k-points) on 16 vCPUs (Intel Xeon), summing to 3.5 min.", "r²SCAN+SOC single point with band energies (24 atoms, 36 k-points, bands at 164 k-points): 5.4 min on 16 vCPUs (Intel Xeon).", "BoltzTraP2, band interpolation and Boltzmann transport, 3 runs (24 atoms, 38 bands): from 36 s to 43 s (both of those: 254 irreducible k-points) on 4 vCPUs (AMD EPYC), summing to 2.0 min.", "BoltzTraP2, band interpolation and search for valleys (24 atoms, 38 bands, 96 irreducible k-points): 3 s on 4 vCPUs (AMD EPYC).", "Together these used 2.5 vCPU-hours."]}}